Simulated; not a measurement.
{"reaction": "BiMe2(NMe2) → BiMe2 + NMe2", "what": "Loss of NMe2 from (dimethylamido)dimethylbismuth as a radical, in the gas", "ligands": {"Me": "methyl", "NMe2": "dimethylamido"}, "about": "Each species is calculated as one uncharged molecule in vacuum, in its lowest form found, whatever its form in a real solid, liquid or vapour. Molecules are chosen to fill series, and some have never been made.", "series": ["Loss of NMe2 from MMe2(NMe2) as a radical, in the gas", "Loss of X from BiMe2X as a radical, in the gas", "Loss of NMe2 from Bi(NMe2)Z2 as a radical, in the gas"], "method": {"program": "The DFT code, in Gaussian basis sets, with all electrons and scalar relativity (X2C).", "structures": "Shapes, conformers and spins were searched with the learned potential OrbMol-v2. The lowest few of each spin were then relaxed in PBE0-D3(BJ), which also gave the harmonic vibrations. That used x2c-TZVPPall on C and H, and the energies' basis on other atoms.", "energies": "Single points on those structures, each with a search for lower electronic states, in x2c-TZVPPall (quadruple zeta from K on) with added diffuse functions, and with no counterpoise correction. Open shells are unrestricted, and so is a singlet where that lowers it. Each species has the spin that is lowest in ωB97M-V, which is the main method. ωB97M(2) is a double hybrid.", "CCSD(T)": "On restricted Hartree–Fock orbitals, in x2c-TZVPPall, plus MP2's change on going to x2c-QZVPPall with added diffuse functions. Hf to Hg instead have cc-pwCVTZ-PP and cc-pwCVQZ-PP, with core potentials. The valence is correlated, with any shells just under it, and the rest is frozen. It isn't extrapolated to a complete basis.", "thermal_terms": "An ideal gas at 1 bar, of rigid rotors with PBE0-D3(BJ)'s unscaled harmonic vibrations. The entropy of modes under about 100 cm⁻¹ is damped by Grimme's formula. Only one conformer counts, so entropies and free energies of floppy molecules are rough. All the methods share these terms, and the spin–orbit shift.", "charges_and_bond_orders": "Intrinsic charges and spin populations come from the DFT code's own form of intrinsic atomic orbitals, and bond orders are Wiberg–Mayer indices in similar orbitals.", "spin_orbit_coupling": "Its shift is that of self-consistent two-component PBE0, in a triple-zeta basis with spin–orbit core potentials on heavy atoms. A light degenerate radical has its first-order lowering instead, and a free F, Cl or Br atom has its hydride's shift plus that lowering (an atom's from the DFT code's built-in PBE atom)."}, "check_against_measurements": "This reaction counts as unchecked, as the check had too few cases like it. On 36 measured main-group bond enthalpies (nearly all to H, halogens or alkyls, and none of them to Ga or In), ωB97M-V is off by a mean of 10 kJ/mol (3.1%), and passes the marks that were set beforehand.", "check_of_the_search": "Of 139 random reactions that were searched again, with 2.5 times the effort and other random starts, 0 of 263 species and 2 of 32 saddles came out over 4 kJ/mol lower. The largest fall in a barrier was 41 kJ/mol (13%). The reaction enthalpies moved by a mean of 0.1 kJ/mol (0.04%). That leaves out 1 whose repeat hadn't ended.", "products_less_reactants": {"enthalpy_at_298_K_kJ_per_mol": {"ωB97M-V": 177.2, "PBE0-D3(BJ)": 171.2, "r²SCAN-D4": 160.6, "ωB97M(2)": 189.0, "CCSD(T)": 187.3}, "agreement": "The 5 values agree on its sign. They span 28 kJ/mol, or 16% of ωB97M-V's.", "its_parts_kJ_per_mol": {"ωB97M-V electronic energy": 196.9, "spin–orbit shift": -9.6, "PBE0-D3(BJ) zero-point energy": -12.1, "heating to 298 K": 2.1}, "PBE0-D3(BJ)_entropy_at_298_K_J_per_mol_K": 180, "ωB97M-V_Gibbs_energy_at_1_bar_kJ_per_mol": {"298 K": 124, "500 K": 87, "700 K": 51}, "D3(BJ)_dispersion's_part_of_PBE0's_value_kJ_per_mol": 15.9}, "the_broken_bond_in_PBE0-D3(BJ)": {"ligand": "NMe2", "distances_Å": {"Bi–N": 2.153}, "bond_order": 0.83, "relaxed_force_constant_N_per_m": 203, "ligand's_intrinsic_charge_e": -0.36, "ligand's_Bader_charge_e": -0.49, "electronic_energy_to_part_the_unrelaxed_fragments_kJ_per_mol": 194, "their_relaxation_afterwards_kJ_per_mol": {"the rest": -2, "the ligand": -2}}, "ceilings_on_the_rate": {"method": "A rough ceiling, as no path was searched: the equilibrium constant, times the rate at which the two products would rejoin if every collision of hard spheres 5 Å across did so, and at most kT/h. A barrier to rejoining, a change of spin or the need to line up makes the real rate lower, perhaps by powers of ten. It's the forward rate alone, in the high-pressure limit, so a small molecule at a reactor's pressure can be far slower, and a surface far faster. The rates aren't checked against measurements, and an error of 10 kJ/mol changes one 8-fold at 300 °C. The methods share their entropies, whose error can be tenfold too, and isn't in the spread.", "200 °C": {"log10_of_the_rate_per_s": {"ωB97M-V": -0.3, "PBE0-D3(BJ)": 0.3, "r²SCAN-D4": 1.5, "ωB97M(2)": -1.6, "CCSD(T)": -1.5}, "spread_across_methods_in_powers_of_ten": 3.1, "in_ωB97M-V": {"set_by": "the products' parting", "ΔH_kJ_per_mol": 176, "log10_of_the_prefactor_of_exp(−ΔH/RT)_per_s": 19.0}}, "300 °C": {"log10_of_the_rate_per_s": {"ωB97M-V": 3.0, "PBE0-D3(BJ)": 3.6, "r²SCAN-D4": 4.5, "ωB97M(2)": 2.0, "CCSD(T)": 2.1}, "spread_across_methods_in_powers_of_ten": 2.6, "in_ωB97M-V": {"set_by": "the products' parting", "ΔH_kJ_per_mol": 174, "log10_of_the_prefactor_of_exp(−ΔH/RT)_per_s": 18.9}}, "400 °C": {"log10_of_the_rate_per_s": {"ωB97M-V": 5.4, "PBE0-D3(BJ)": 5.8, "r²SCAN-D4": 6.7, "ωB97M(2)": 4.5, "CCSD(T)": 4.6}, "spread_across_methods_in_powers_of_ten": 2.2, "in_ωB97M-V": {"set_by": "the products' parting", "ΔH_kJ_per_mol": 173, "log10_of_the_prefactor_of_exp(−ΔH/RT)_per_s": 18.8}}}, "species": [{"species": "BiMe2(NMe2)", "name": "(dimethylamido)dimethylbismuth", "formula": "C4H12BiN", "spin": "singlet", "starts_relaxed": {"by the learned potential": 24, "by DFT, until clearly higher": 2}, "in_PBE0-D3(BJ)": {"bonds_to_the_centre": [{"ligand": "Me", "count": 1, "distances_Å": {"Bi–C": 2.258}, "bond_order": 0.92, "relaxed_force_constant_N_per_m": 174, "ligand's_intrinsic_charge_e": -0.26}, {"ligand": "Me", "count": 1, "distances_Å": {"Bi–C": 2.243}, "bond_order": 0.94, "relaxed_force_constant_N_per_m": 185, "ligand's_intrinsic_charge_e": -0.24}, {"ligand": "NMe2", "count": 1, "distances_Å": {"Bi–N": 2.153}, "bond_order": 0.83, "relaxed_force_constant_N_per_m": 203, "ligand's_intrinsic_charge_e": -0.36}], "angles_degrees": {"C–Bi–C": [93], "C–Bi–N": [93, 98]}, "centre's_charge_e": {"intrinsic": 0.86, "Bader": 1.13}, "dipole_moment_D": 0.93, "highest_filled_level_eV": -5.84, "orbital_gap_eV": 5.47, "zero_point_energy_kJ_per_mol": 401.0, "entropy_at_298_K_J_per_mol_K": 432, "strongest_harmonic_infrared_bands_[cm⁻¹,km/mol]": [[972, 77], [1224, 46], [2930, 101], [2939, 99], [3012, 129]], "atoms_Å": "Bi 0.000 0.000 0.000; C -1.284 -0.592 1.760; H -0.659 -0.700 2.646; H -1.798 -1.529 1.551; H -2.021 0.194 1.928; C 1.024 1.633 1.147; H 0.498 2.572 0.977; H 2.047 1.716 0.781; H 1.023 1.403 2.211; C 2.035 -1.622 1.666; N 1.607 -1.398 0.309; C 1.415 -2.647 -0.390; H 2.192 -0.675 2.185; H 1.329 -2.225 2.262; H 2.993 -2.158 1.669; H 0.684 -3.321 0.089; H 1.084 -2.469 -1.417; H 2.364 -3.195 -0.445"}}, {"species": "BiMe2", "name": "dimethylbismuth", "formula": "C2H6Bi", "spin": "doublet", "⟨S²⟩_in_ωB97M-V": 0.753, "starts_relaxed": {"by the learned potential": 16, "by DFT, until clearly higher": 1}, "in_PBE0-D3(BJ)": {"bonds_to_the_centre": [{"ligand": "Me", "count": 2, "distances_Å": {"Bi–C": 2.253}, "bond_order": 0.97, "relaxed_force_constant_N_per_m": 180, "ligand's_intrinsic_charge_e": -0.23}], "angles_degrees": {"C–Bi–C": [92]}, "centre's_charge_e": {"intrinsic": 0.46, "Bader": 0.62}, "centre's_intrinsic_spin_population": 1.03, "dipole_moment_D": 0.12, "highest_filled_level_eV": -5.34, "orbital_gap_eV": 3.03, "zero_point_energy_kJ_per_mol": 186.1, "entropy_at_298_K_J_per_mol_K": 333, "strongest_harmonic_infrared_bands_[cm⁻¹,km/mol]": [[478, 44], [803, 18], [1453, 11], [3060, 27], [3169, 14]], "atoms_Å": "Bi 0.000 0.000 0.000; C 0.480 -0.952 -1.985; H -0.381 -0.852 -2.646; H 0.712 -2.006 -1.841; H 1.336 -0.442 -2.425; C -0.292 2.024 -0.948; H -1.078 1.960 -1.699; H 0.639 2.332 -1.423; H -0.571 2.747 -0.183"}}, {"species": "NMe2", "name": "dimethylaminyl radical", "formula": "C2H6N", "smiles": "C[N]C", "spin": "doublet", "⟨S²⟩_in_ωB97M-V": 0.754}], "run_times": ["search over shapes, conformers and spins, with the learned potential OrbMol-v2, 3 runs (9 to 18 atoms): 11 to 153 s each on 4 vCPUs (AMD EPYC).", "PBE0-D3(BJ) relaxations and vibrations, in the DFT code (18 atoms): 202 s on 8 vCPUs (AMD EPYC).", "single points in four functionals, with PBE0's charges and bond orders, in the DFT code (18 atoms): 158 s on 8 vCPUs (AMD EPYC).", "PBE0-D3(BJ) relaxations and vibrations, in the DFT code, 2 runs (9 atoms): 16 to 160 s each on 4 vCPUs (AMD EPYC).", "single points in four functionals, with PBE0's charges and bond orders, in the DFT code, 2 runs (9 atoms): 31 to 63 s each on 4 vCPUs (AMD EPYC).", "PBE0 single points without and with spin–orbit coupling, in the DFT code (18 atoms): 16 s on 8 vCPUs (AMD EPYC).", "CCSD(T) in a triple-zeta basis, and MP2 in a quadruple-zeta one, in the DFT code, 2 runs (9 to 18 atoms): 61 to 232 s each on 16 vCPUs (AMD EPYC).", "PBE0 single points without and with spin–orbit coupling, in the DFT code, 2 runs (9 atoms): 11 to 23 s each on 4 vCPUs (AMD EPYC).", "CCSD(T) in a triple-zeta basis, and MP2 in a quadruple-zeta one, in the DFT code (9 atoms): 28 s on 8 vCPUs (AMD EPYC).", "PBE0-D3(BJ) single points of the two unrelaxed fragments, in the DFT code (9 atoms): 11 s on 4 vCPUs (AMD EPYC)."]}